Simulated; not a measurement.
{"formula": "ScGeSbO6", "space_group": "P4_2nm", "property": "point defect", "of": {"defect": "Mg on Sc's site"}, "method": {"name": "r²SCAN supercell at one k-point, searched from several starting structures in PBEsol, relaxed in VASP, given its energies by single points in our DFT code, corrected for its size, and set against HSE06's band edges", "program": "VASP 6.6.1 for the supercells' structures, with our DFT code for their energies, our DFT code for the band edges and the permittivity, and pydefect 0.10.1 for the correction", "known_error": "Twenty-four acceptors' levels were 0.26 eV from measured ones on average, and mostly too deep, and localised holes were up to 0.8 eV too deep; formation energies were 0.5 eV off for Schottky and Frenkel pairs, nearly all in halides, and a like calculation of neutral oxygen vacancies was 0.8 eV off. All those tests but the oxygen vacancies' had VASP's energies for the supercells, and not our DFT code's. The cells weren't relaxed again in our DFT code, which would usually change the energies only slightly. A capture's relaxation and emission peak are more sensitive to that."}, "notes": ["Charges from +1 to −1 were calculated, in a supercell of 90 atoms whose images lie 10.3 Å apart. There, at one mean-value k-point, away from Γ, VASP relaxed eight defect structures with PBEsol, and then, with r²SCAN, the best at each charge that the defect held. A relaxation stops, often at its first step in the second functional, once it is predicted to gain under 4 meV more in the first or 8 meV in the second, and that gain is counted. One that runs out of steps may have up to 50 meV left. The size correction (after Kumagai and Oba) uses a static permittivity of 12.4 to 14.9 by axis.", "The remaining notes are on the crystal's structure and ground state.", "The gap in r²SCAN is typically 20 to 30% too narrow, by our tests."], "caution": "Some of these results are doubtful; see the notes after them.", "values": {"host_band_gap_eV": 3.79, "stable_charges": [0, -1], "further_charges_may_be_stable": true, "transition_levels": [{"charges": "0/-1", "above_valence_band_eV": 0.83, "below_conduction_band_eV": 2.96, "kind": "hole localised at the defect"}], "formation_energy_with_fermi_level_at_valence_band_top_eV": {"0": 1.68, "-1": 2.51}, "formation_energy_with_fermi_level_in_mid_gap_eV": 0.61, "growth_for_these_energies": {"favours_the_defect": "most", "chemical_potentials_from_elements_at_0_K_eV": {"Mg": -5.39, "Sc": -8.14}, "in_equilibrium_with": ["the phases into which the crystal would decompose, in its place", "O₂ gas at 1000 K and 1 bar", "solid GeO₂ from the Materials Project", "solid ScSbO₄ from OQMD", "solid Sc₂Ge₂O₇ from the Materials Project", "solid MgSb₂O₆ from the Materials Project"]}, "unpaired_electrons": {"0": 1, "-1": 0}, "capture_of_a_carrier": {"charge_before": 0, "captures": "electron", "zero_phonon_line_eV": 2.96, "relaxation_energy_eV": 1.19, "mean_phonon_energy_meV": 58, "huang_rhys_factor": 20.5, "classical_barrier_to_nonradiative_capture_eV": 0.66, "emission_peak_if_radiative_eV": 1.77, "emission_width_at_300_K_eV": 0.69}}, "structure": {"cell": {"a": 4.631, "c": 9.16}, "sites": [["Sc", "2a", 0, 0, 0], ["Ge", "2a", 0, 0, 0.332], ["Sb", "2a", 0, 0, 0.6668], ["O", "4c", 0.184, 0.184, 0.4934], ["O", "4c", 0.1955, 0.1955, 0.1784], ["O", "4c", 0.2069, 0.2069, 0.8257]], "relaxed_in": "r²SCAN", "starting_structure": "a calculated one from the Alexandria database"}, "ground_state": {"method": "r²SCAN", "program": "our DFT code", "energy_above_hull_meV_per_atom": 48, "magnetic_order": "none"}, "notes_on_the_results": {"notes": ["Aligned by the mean electrostatic potential, HSE06's valence-band top lies 0.85 eV below r²SCAN's, and its conduction-band bottom 0.33 eV above r²SCAN's, whose gap is 2.61 eV with the supercell's settings. These values leave out spin–orbit coupling, which hardly changes the ground state's gap. Unless it is said below, a deep level stays put while those edges move, so its depth changes by that edge's shift.", "The formation energies and levels are from single points in our DFT code with r²SCAN, at the same k-point, on the structures that VASP relaxed: the perfect cell's and the defect's at a charge of −1, and also as the trapped hole distorts it. The elements' energies are our DFT code's too, as the chemical potentials are. The structures, the spins, the orbitals that decide which states count and the relaxation that follows a capture are VASP's. So are r²SCAN's own gap and band edges above, and the energy by which the perfect crystal traps a carrier, which therefore compares only roughly with the energies here.", "At the level (0/−1) the hole is localised on a single O (one with 1 Ge, 1 Mg and 1 Sb neighbours). Its energy is taken from the orbital that it empties, in the distorted cell with that orbital filled, since r²SCAN would spread it out, and moves with the valence-band top from r²SCAN to HSE06. It isn't known whether the defect can turn positive, since no starting structure put a second hole into the first one's distortion.", "At a charge of −1, it has 6 O at 2.04 to 2.08 Å, where Sc had 6 O at 2.08 Å. At a charge of 0 the defect has the localised hole. 80% of its orbital is on one O. The O's bond to Ge, of 1.89 Å, lengthens by 0.16 Å, its bond to Sb, of 1.97 Å, lengthens by 0.11 Å, and its bond to Mg, of 2.07 Å, lengthens by 0.09 Å.", "These energies put the crystal 36 meV per atom above its competing phases of other formulas, so it is taken as level with them, which narrows the chemical potentials' range or fixes them.", "At a charge of 0 the defect can capture an electron from the conduction-band bottom, which frees 2.96 eV. The atoms then move, by 2.4 amu^½ Å in mass-weighted distance, and give 1.19 eV to phonons, so the emission peaks at 1.77 eV. Of that relaxation, 0.32 eV is the correction for the cell's size, mostly for the ions' polarisation beyond it. The motion and its forces are only those within the cell. By the forces that set off that motion, the phonons' mean energy is 58 meV, and so the Huang–Rhys factor is 20. That makes the band 0.62 eV wide at half its height in the cold, and 0.69 eV at 300 K. The two states' parabolas cross 0.66 eV up, which is the classical barrier to capture without light. Any error in HSE06's gap passes into these energies. Stiff modes rule the phonons' mean energy, so the Huang–Rhys factor is a lower bound. In our tests in GaN, this method's emission peaks were 0.15 to 0.9 eV too low.", "By this method a hole also traps itself in the perfect crystal, by 0.27 eV, so no more than the rest of its depth binds it to the defect.", "O₂ is taken as no richer than at 1000 K and 1 bar, and all else is at 0 K. With the Fermi level less than 1.28 eV below the conduction-band bottom its energy is below zero, so it would form until it had pushed the Fermi level back.", "Only the nearest neighbours are listed, so longer bonds may be left out. HSE06 often makes so wide a gap too narrow, by a few tenths of an eV or, in the widest, by over 2 eV, so levels may lie further from one edge or both than is given, and one just inside the true gap may be missed. The edges' error also passes into the formation energies of charged states, and of those with a shallow or localised carrier.", "The remaining notes are on the crystal's structure and ground state.", "The crystal lies 48 meV per atom above another structure of this formula, one from our own calculations in space group P321."]}, "run_times": {"this_property": ["Our DFT code, r²SCAN single point (18 atoms, 75 k-points): 6 s on 4 vCPUs (AMD EPYC).", "Our DFT code, HSE06 single point (18 atoms, 75 k-points): 30 s on 16 vCPUs (AMD EPYC).", "Our DFT code, r²SCAN single point with band energies (18 atoms, 128 k-points, bands at 4 k-points): 9 s on 4 vCPUs (AMD EPYC).", "Our DFT code, r²SCAN DFPT Γ-point phonons, permittivity and Born charges with their ground state (18 atoms, 64 k-points, further k-points of its own for the field's response): 41 s on 16 vCPUs (AMD EPYC).", "pydefect, finite-size charge corrections, 13 runs: 2 to 6 s each on 4 vCPUs, summing to 33 s.", "Our DFT code, r²SCAN single point, 3 runs (90 atoms, 1 k-point): from 25 s (charged cell) to 68 s on 4 vCPUs (Intel Xeon), summing to 2.0 min.", "Our DFT code, r²SCAN single point with band energies (18 atoms, 128 k-points, bands at 15 k-points): 29 s on 4 vCPUs (Intel Xeon).", "Its runs, timed or not, include those on the perfect crystal, and any on an element, but not those behind its hull of competing phases."]}}